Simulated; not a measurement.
{"formula": "TlCuPuSe3", "space_group": "Cmcm", "property": "refractive index and optical absorption", "method": {"name": "r²SCAN+rVV10 by independent particles, moved to HSE06's gap, without excitons, local fields, phonons or spin–orbit coupling", "program": "dft", "known_error": "We have no test on magnets, and in our tests on 54 other crystals with direct gaps over 1.2 eV, it missed the refractive index measured below the gap by 3% on average."}, "notes": ["Spin–orbit coupling, which is left out, splits a partly filled f shell, and may change the gap and this spectrum markedly.", "The onsets share the error of HSE06's gap. We have no test on such magnets, and in our tests on four magnetic dioxides of actinides HSE06 missed the measured gap by 0.3 eV on average.", "Coordinates of k are in the reciprocal axes of the conventional cell.", "The remaining notes are on the crystal's structure and ground state.", "A partly filled 5f shell has several states in r²SCAN, and a calculation can end in one that is up to 0.1 eV per atom above the lowest, with another gap and another ranking of the magnetic orders.", "r²SCAN puts the filled 5f levels of plutonium too high and the empty ones too low, so the real gap may be much wider than r²SCAN's.", "The ground state's two gaps alone don't show whether spin–orbit coupling has inverted the bands.", "r²SCAN+rVV10 can choose the wrong magnetic order, or give one to a crystal that really has none."], "caution": "Some of these results are doubtful; see the notes after them.", "structure": {"cell": {"a": 4.097, "b": 14.112, "c": 10.64}, "sites": [["Tl", "4c", 0, 0.2515, 0.25], ["Cu", "4c", 0, 0.5364, 0.25], ["Pu", "4a", 0, 0, 0], ["Se", "4c", 0, 0.9353, 0.25], ["Se", "8f", 0, 0.3699, 0.5603]], "relaxed_in": "r²SCAN+rVV10", "starting_structure": "a calculated one from the Alexandria database"}, "values": {"refractive_index_at_long_wavelengths": 3.22, "electronic_permittivity": 10.4, "refractive_index_at_589_nm": 2.52, "refractive_index_at_589_nm_by_polarisation": {"along a": 2.88, "along b": 2.71, "along c": 2.28}, "birefringence_at_long_wavelengths": 0.605, "birefringence_at_589_nm": 0.602, "abbe_number": null, "onset_of_direct_absorption_at_1_per_μm_eV": 1.29, "onset_above_band_gap_eV": 0.72, "onset_of_direct_absorption_at_10_per_μm_eV": 1.45, "direct_absorption_at_589_nm_per_μm": 32, "efficiency_of_an_ideal_solar_cell_0.5_μm_thick_by_direct_absorption_percent": 10.0}, "ground_state": {"method": "r²SCAN+rVV10", "program": "dft", "energy_above_hull_meV_per_atom": 0, "magnetic_order": "ferromagnetic", "kind_of_order_is_decided_in_this_method": false}, "notes_on_the_results": {"notes": ["Every transition is moved up by 0.79 eV, which makes the least direct gap 1.14 eV, as in HSE06. The band gap in HSE06 is 0.57 eV, and without a phonon or the flip of a spin nothing is absorbed between the two.", "The transition across r²SCAN+rVV10's least direct gap, at a point near k = (0.24, 1, 0), is forbidden or nearly so: its Kane energy 2|p|²/m is under 0.01 eV. No transition at that point up to 3.0 eV higher has a mean Kane energy of 1 eV.", "Some polarisation reaches 1 per μm at 1.27 eV, and at 1.43 eV all of them do, a spread of 0.17 eV. By axis, it is first reached at 1.27 eV along a, 1.43 eV along b and 1.32 eV along c.", "Up to 8 eV, the mean ε₂, smoothed by 0.1 eV, has peaks of 11 at 1.8 eV and 11 at 5.1 eV.", "Light of 589 nm lies above the direct gap, so the index there is the real part of a complex one, which we haven't tested and which can change fast with the wavelength. The mean index doesn't rise from 656 nm to 486, where it is 3.12 and 2.46, so it has no Abbe number.", "Sunlight (AM1.5G) offers 63.7 mA/cm² above the band gap of 0.57 eV, of which a film 500 nm thick on a mirror, with no reflection at its front, absorbs 37.0 by direct transitions. With only the radiative loss of a perfect absorber with that gap, a film's efficiency would be 10.0%. That is as uncertain as the absorption near the edge.", "The shift exceeds the gap that it corrects, so the strength of the absorption near the edge is uncertain. Where that absorption is strong, the index is uncertain too, even at long wavelengths. In a magnet one shift for all transitions is crude, and those within an ion's own shell, which colour many such crystals, are missing. With Tl and Pu, spin–orbit coupling could lower the edge by anything from almost nothing to about 1.2 eV, and no value from this spectrum is corrected for that. If p, d or f levels of Tl and Pu form a band edge, spin–orbit coupling mixes them, which can brighten a weak or forbidden transition, though not one that parity forbids, and can shrink the spread between polarisations. r²SCAN+rVV10 misplaces the f levels of Pu, so the transitions from or to them are unreliable.", "The remaining notes are on the crystal's structure and ground state.", "The ground state's moments on plutonium are the spins alone, without the orbital moments that spin–orbit coupling brings. The real moments on plutonium, and their order, may be quite different, or they may vanish.", "The magnetic order is undecided, since the lowest states are too close to rank with confidence."]}, "run_times": {"this_property": ["HSE06 single point with band energies, 2 runs (12 atoms, 24 k-points, bands at 5 k-points, spin-polarised): 6.2 to 11 min each on 16 vCPUs (Intel Xeon).", "PBEsol+U single point, 2 runs (12 atoms, 10 k-points, spin-polarised): 15 s to 2.3 min each on 4 vCPUs (Intel Xeon).", "PBEsol+U search for the lowest filling of the orbitals (12 atoms, 10 k-points, spin-polarised, light settings): 4.4 min on 4 vCPUs (Intel Xeon).", "r²SCAN+rVV10 single point with independent-particle optics, 2 runs (12 atoms, 144 k-points, spin-polarised): 92 s (1 k-point for the optics, 40 empty bands) and 14 min (80 empty bands, k·p interpolation between the k-points) on 16 vCPUs (Intel Xeon).", "Together these used 9.3 vCPU-hours."]}}